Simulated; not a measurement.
{"formula": "Rb5I4Br", "space_group": "I4/mmm", "property": "refractive index and optical absorption", "method": {"name": "r²SCAN+rVV10 by independent particles, moved to HSE06's gap, without excitons, local fields, phonons or spin–orbit coupling", "program": "dft", "known_error": "In our tests on 54 crystals with direct gaps over 1.2 eV, it missed the refractive index measured below the gap by 3% on average, while Abbe numbers were about a quarter too high, and absorption near the edge was often only half the measured."}, "notes": ["The onsets rest on HSE06's gap, which is too narrow in such halides, and leave out excitons, which lower a real edge and so take back part of that error. In our tests on five, that gap lay from 1.5 eV under the measured edge of absorption to 0.3 above it.", "The remaining notes are on the crystal's structure and ground state.", "The gap of a halide in r²SCAN+rVV10 is typically 25 to 35% too narrow, by our tests.", "With spin–orbit coupling a gap in r²SCAN+rVV10 is usually too narrow, so it needn't be nearer the real one than the gap without."], "caution": "Some of these results are doubtful; see the notes after them.", "structure": {"cell": {"a": 5.111, "c": 36.045}, "sites": [["Rb", "2a", 0, 0, 0], ["Rb", "4e", 0, 0, 0.2002], ["Rb", "4e", 0, 0, 0.404], ["I", "4e", 0, 0, 0.0994], ["I", "4e", 0, 0, 0.3017], ["Br", "2b", 0, 0, 0.5]], "relaxed_in": "r²SCAN+rVV10", "starting_structure": "a calculated one from the Alexandria database"}, "values": {"refractive_index_at_long_wavelengths": 1.68, "electronic_permittivity": 2.82, "refractive_index_at_589_nm": 1.71, "birefringence_at_long_wavelengths": 0.0, "birefringence_at_589_nm": 0.0, "abbe_number": 29, "onset_of_direct_absorption_at_1_per_μm_eV": 4.93, "onset_above_band_gap_eV": 0.05, "onset_of_direct_absorption_at_10_per_μm_eV": 5.82, "direct_absorption_at_589_nm_per_μm": 0, "efficiency_of_an_ideal_solar_cell_0.5_μm_thick_by_direct_absorption_percent": 0.0}, "ground_state": {"method": "r²SCAN+rVV10", "program": "dft", "energy_above_hull_meV_per_atom": 8, "magnetic_order": "none"}, "notes_on_the_results": {"notes": ["Every transition is moved up by 0.52 eV, which makes the least direct gap 4.88 eV, as in HSE06. That is also its band gap.", "The transition across r²SCAN+rVV10's least direct gap, at Γ, is allowed: its Kane energy 2|p|²/m is 3.09 eV, as a mean over polarisations (4.6 across c and 0.00 along c). That is summed over the 2 transitions within about 0.03 eV of the lowest. Another strong transition lies only 0.07 eV higher, and isn't counted.", "The polarisations' onsets lie close together: their spread, from where one reaches 1 per μm to where all do, is 0.05 eV.", "Up to 12 eV, the mean ε₂, smoothed by 0.1 eV, has peaks of 4.7 at 7.1 eV and 4.5 at 8.9 eV.", "Spin–orbit coupling, which is left out, narrows the least direct gap by 0.34 eV, and may move the onsets by as much."]}, "run_times": {"this_property": ["HSE06 single point with band energies (10 atoms, 25 k-points, bands at 4 k-points): 29 s on 16 vCPUs (Intel Xeon).", "r²SCAN+rVV10 single point with independent-particle optics (10 atoms, 49 k-points, 137 bands, k·p interpolation between the k-points): 89 s on 4 vCPUs (Intel Xeon).", "r²SCAN+rVV10 single point with independent-particle optics (10 atoms, 49 k-points, 1 k-point for the optics, 35 empty bands): 48 s on 4 vCPUs (Intel Xeon).", "Together these used 17 vCPU-minutes."]}}